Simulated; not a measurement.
{"formula": "GdScO3", "space_group": "Pnma", "property": "relaxed structure and ground state", "method": {"name": "rVV10", "program": "VASP 6.6.1", "in_general": "The crystal is relaxed with density functional theory in VASP, a plane-wave PAW code, using rVV10, a nonlocal van der Waals functional, with spin. DFT starts from a learned potential's guess (PET-MAD or PET-OMat) where that lies near the starting structure, and from the starting structure too where the guess goes far. A few collinear magnetic orders are tried wherever a moment survives, and the relaxation keeps the starting symmetry unless such an order lowers it. All this is at 0 K, for perfectly ordered crystals, without zero-point energy, spin–orbit coupling or a Hubbard U. VASP gives the energies, forces and stresses, and our own optimiser moves the atoms and the cell, with the stress corrected for the finite cutoff."}, "structure": {"cell": {"a": 5.803, "b": 8.007, "c": 5.53}, "sites": [["Gd", "4c", 0.0602, 0.25, 0.483], ["Sc", "4a", 0, 0, 0], ["O", "4c", 0.4496, 0.25, 0.6219], ["O", "8d", 0.1951, 0.5633, 0.6923]], "relaxed_in": "rVV10", "starting_structure": "a measured one from the Crystallography Open Database", "before_relaxation": {"space_group": "Pnma", "cell": {"a": 5.742, "b": 7.926, "c": 5.482}, "sites": [["Gd", "4c", 0.0594, 0.25, 0.4839], ["Sc", "4a", 0, 0, 0], ["O", "4c", 0.4494, 0.25, 0.6201], ["O", "8d", 0.1956, 0.5623, 0.6927]]}}, "values": {"volume_Å3_per_atom": 12.85, "density_g_per_cm3": 6.47, "formation_energy_eV_per_atom": -3.736, "band_gap_eV": 3.17, "least_direct_gap_eV": 3.17, "magnetic_order": "antiferromagnetic", "net_spin_moment_μB_per_formula_unit": 0.0, "largest_atomic_spin_moment_μB": 6.78}, "measured": ["Measured at an unlisted temperature: a = 5.742 Å, b = 7.926 Å and c = 5.482 Å (Zhurnal Neorganicheskoi Khimii 32, 2087, 1987; COD 1539552). The relaxed volume is 3.0% larger. In the measured cell, the relaxed fractional coordinates put every atom within 0.01 Å of its measured place."], "notes_on_the_results": {"notes": ["Relaxed GdScO₃: space group Pnma, 20 atoms in the primitive cell, 12.85 Å³ per atom, 6.47 g/cm³", "Neighbours: Gd has 8 O at 2.28 to 2.87 Å [1 more O at 3.41 Å]. Sc has 6 O (2 at 2.11 and 4 at 2.13 Å) [ScO₆ octahedron]. O1 has 2 Sc at 2.13 Å and 2 Gd at 2.28 and 2.39 Å. O2 has 2 Sc at 2.11 and 2.13 Å and 3 Gd (1 at 2.32, 1 at 2.61 and 1 at 2.87 Å). The shortest Gd–Sc distance is 3.24 Å and Gd–Gd 3.88 Å.", "Formation energy: −3.736 eV per atom, from hcp Gd (space group P6_3/mmc, antiferromagnetic in rVV10, unlike the real metal), hcp Sc (space group P6_3/mmc) and O₂ molecules.", "Magnetism: antiferromagnetic, with no net moment. Spins are opposed in all of the Gd–Gd pairs at 3.88 Å and in all at 4.07 Å. The spins form alternating (110) layers, 2.3 Å apart. The pairs that O bridges at over 140° are Gd–O–Gd at 5.34 Å (154°), all parallel. The moments within atomic spheres, whose radii are about 0.4 of each atom's shortest bond and so grow with it, are Gd ±6.78 μB.", "This is the lowest state found from 14 collinear starts. On the structure relaxed from parallel spins, rougher runs with fewer k-points give the states these energies in meV per Gd, by the share of Gd–Gd pairs that are opposed: this order (all at 3.88 Å, all at 4.07 Å, all at 4.14 Å and none at 5.34 Å), −2.6; half at 3.88 Å, half at 4.07 Å, half at 4.14 Å and half at 5.34 Å, −2.6; all at 3.88 Å, half at 4.07 Å, all at 4.14 Å and half at 5.34 Å, −2.5; all at 3.88 Å, none at 4.07 Å, all at 4.14 Å and all at 5.34 Å, −1.7; parallel, 0. With the full k-points, and relaxed only where that promised a gain, this state lies 2.6 meV per Gd below parallel spins. This order promised next to none, so its structure is the one to which the parallel start relaxed. The list leaves out further states, from −1.6 up.", "Band gap (rVV10): 3.17 eV, direct, at Γ. The conduction bands are as low at the zone-boundary point k = (0.5, 0.5, 0.5), to within 0.01 eV. Here k is in the reciprocal axes of the conventional cell."]}, "run_times": {"this_calculation": ["VASP, rVV10 single point, 20 runs (spin-polarised): from 1.9 min (20 atoms, 24 k-points, light settings) to 13 min (40 atoms, 16 k-points, light settings) on 32 vCPUs, summing to 1.9 h.", "The learned potential PET-OMat, finite-difference Hessian to precondition DFT's relaxation (20 atoms): 9 s on 4 vCPUs (Intel Xeon).", "VASP, rVV10 relaxation (20 atoms, 24 k-points, spin-polarised, 3 steps): 7.7 min on 32 vCPUs (Intel Xeon).", "VASP, rVV10 single point with band energies (20 atoms, 90 k-points, bands at 88 k-points, spin-polarised): 16 min on 32 vCPUs (Intel Xeon).", "Together these used 74 vCPU-hours."]}}